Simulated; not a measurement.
{"material": "Pm-3m Ca₃SnO(100) on Pnma GeSe(100)", "family": "junctions of semiconductors and insulators", "design": {"substrate": "GeSe", "film": "Ca3SnO", "fit": 1}, "method": "One abrupt interface between two stoichiometric slabs in vacuum, at 0 K, with the film strained to the substrate. Indices are on the axes of each space group's standard setting. Each crystal was relaxed beforehand in r²SCAN+rVV10 in VASP. The learned potential PET-MAD ranked its faces and endings, and with D3 chose the arrangement, and but for magnetic metals and some other magnets set the film's thinning and inner displacements and each slab's far face, which DFT holds as they are. r²SCAN+rVV10 in our DFT code (PAW, 480 eV, dipole correction) relaxed up to 6 Å on each side of the interface, and the same atoms of each slab alone, for up to three pairs of endings. The values are those of the pair with the highest work of separation less the cost of its two cuts, which is the potential's less what the bare slabs gain in DFT. Band edges are those of the unstrained bulk crystals in HSE06, plus any spin–orbit shift from r²SCAN in VASP, lined up by the atoms' potentials in each slab's middle, and followed to the interface along any field there.", "check_against_measurements": {"summary": "The valence offsets were compared with published measurements on 103 pairs, whatever face was measured, and the conduction offsets on 40, many of them derived from measured gaps. They were 0.91 and 0.93 eV off (root mean square). Half of the valence offsets were within 0.38 eV, but 19 missed by over 1 eV, and the worst by 3.9 eV. Sorted afterwards, those with a face that is said to be made neutral by a partly filled plane, or with a warning of a field, did no better than predicting no change, and those with a gap of over 6 eV were about 1.2 eV off. The work and the dipole are unchecked. About a fifth of the library was added after this comparison: most of its magnets, ordered alloys and semimetals, every crystal of over 24 atoms, and those with Pr, Nd or a noble gas.", "properties": {"valence offset": {"bar": "missed, with a mean error in a change of 0.92 eV, against a bar of 0.35 and 1.76 for predicting no change", "least_change_taken_as_resolved": "0.95 eV"}, "conduction offset": {"bar": "missed, with a mean error in a change of 0.70 eV, against a bar of 0.35 and 1.42 for predicting no change", "least_change_taken_as_resolved": "0.95 eV"}}}, "warnings": ["Nothing tests how far the two crystals would react in time, or whether this interface could be grown. Other faces, endings or oxygen contents can give very different values."], "caution": "Some of these results are doubtful; see the notes after them.", "substrate": {"formula": "GeSe", "space_group": "Pnma", "lattice_lengths_A": [10.904, 3.785, 4.571], "face": "(100)", "cells_in_the_ending": 1, "outer_planes_before_relaxing": "GeSe, GeSe at 2.6 Å", "on_the_relaxed_bare_face": "each element's outermost atom lies at a depth of 0.0 Å for Ge and 0.2 Å for Se", "hse06_gap_eV": 1.33, "r2scan_rvv10_gap_without_spin_orbit_coupling_eV": 1.04, "spin_orbit_coupling_included": true, "bare_ionisation_energy_eV": 4.96, "bare_electron_affinity_eV": 3.63}, "film": {"formula": "Ca3SnO", "space_group": "Pm-3m", "lattice_lengths_A": [4.809, 4.809, 4.809], "face": "(100)", "cells_in_the_ending": 2, "outer_planes_before_relaxing": "Ca₂O, Ca₂Sn₂ at 2.4 Å", "on_the_relaxed_bare_face": "each element's outermost atom lies at a depth of 0.0 Å for O, 0.0 Å for Ca and 2.2 Å for Sn", "note": "The lattice lengths are the unstrained crystal's, and the bare levels the strained film's.", "hse06_gap_eV": 0.24, "r2scan_rvv10_gap_without_spin_orbit_coupling_eV": 0.12, "spin_orbit_coupling_included": true, "bare_ionisation_energy_eV": 1.63, "bare_electron_affinity_eV": 1.38}, "fit": "4 cells of Ca₃SnO(100) on 5 of GeSe(100), with [001] along [001], in 86.5 Å² and 200 atoms; the film is strained by −1.6% and −4.9% in the plane and +2.4% along its normal", "values": {"valence_offset_eV": 1.48, "conduction_offset_eV": 0.39, "work_of_separation_J_per_m2": 0.71, "shortest_distance_across_A": 2.86, "interface_dipole_eV": -1.86, "alignment": "a broken gap (type III), with the lower conduction edge in GeSe and the higher valence edge in Ca₃SnO"}, "standard_errors": {"valence_offset_eV": 0.2, "conduction_offset_eV": 0.2, "interface_dipole_eV": 0.2}, "definitions": {"valence_offset_eV": "The film's valence edge less the substrate's.", "conduction_offset_eV": "The film's conduction edge less the substrate's.", "work_of_separation_J_per_m2": "The energy to part the interface into two relaxed slabs, with the film still strained.", "shortest_distance_across_A": "The shortest distance between an atom of the substrate and one of the film.", "interface_dipole_eV": "How far joining raises the film's levels against the substrate's, from where a common vacuum level puts them.", "standard_errors": "Rough allowances for tied endings, a field in a slab, charge in r²SCAN's bands or a semimetal's gap on the k-mesh. They aren't statistical, and leave out the method's own error."}, "search": ["the learned potential PET-MAD, with D3's dispersion, relaxed 32 placings, and has a work of separation of 0.83 J/m² for this one", "GeSe ends, before relaxing and in one cell of its face, in GeSe, GeSe at 2.6 Å", "Ca₃SnO(100) is made neutral by a partly filled outer plane, and ends, before relaxing and in 2 cells of its face, in Ca₂O, Ca₂Sn₂ at 2.4 Å"], "other_endings": [], "bonding": "shortest distance across 2.86 Å (O–Ge, the film's atom first); contacts within 1.17 times their covalent radii and 0.7 Å of both atoms' shortest: Ca–Se 4.6 per nm² at 3.09–3.19 Å, Ca–Ge 4.6 per nm² at 3.10–3.43 Å", "structure": {"cell_A": [[0.0, 4.571, 0.0], [-18.927, 0.0, 0.0], [0.0, 0.0, 67.2]], "symbols": "Ge Se Se Ge Ge Se Se Ge Ge Se Se Ge Ge Se Se Ge Ge Se Se Ge Ge Se Se Ge Ge Se Se Ge Ge Se Se Ge Ge Se Se Ge Ge Se Se Ge Ge Se Se Ge Ge Se Se Ge Ge Se Se Ge Ge Se Se Ge Ge Se Se Ge Ge Se Se Ge Ge Se Se Ge Ge Se Se Ge Ge Se Se Ge Ge Se Se Ge Ge Se Se Ge Ge Se Se Ge Ge Se Se Ge Ge Se Se Ge Ge Se Se Ge Ca Ca O Ca Sn Ca Sn Ca Ca O Ca Ca O Ca Sn Ca Sn Ca Ca O Ca Ca O Ca Sn Ca Sn Ca Ca O Ca Ca O Ca Sn Ca Sn Ca Ca O Ca Ca O Ca Sn Ca Sn Ca Ca O Ca Ca O Ca Sn Ca Sn Ca Ca O Ca Ca O Ca Sn Ca Sn Ca Ca O Ca Ca O Ca Sn Ca Sn Ca Ca O Ca Ca O Ca Sn Ca Sn Ca Ca O Ca Ca O Ca Sn Ca Sn Ca Ca O", "substrate_atoms": 100, "positions_from_the_learned_potential_A": [[-12.31, 2.82, 7.69], [-14.2, 4.54, 7.91], [-12.3, 2.26, 10.17], [-14.2, 0.55, 10.38], [-12.3, 4.04, 13.21], [-14.2, 2.34, 13.48], [-12.3, 0.05, 15.71], [-14.2, 1.75, 15.98], [-12.3, 2.82, 18.66], [-14.2, 4.52, 18.93], [-12.3, 2.23, 21.16], [-14.2, 0.53, 21.43], [-12.3, 4.04, 24.12], [-14.2, 2.34, 24.38], [-12.3, 0.05, 26.61], [-14.2, 1.75, 26.88], [-12.3, 2.74, 29.6], [-14.16, 4.49, 29.87], [-12.31, 2.14, 32.2], [-14.21, 0.45, 32.31], [-8.52, 2.82, 7.69], [-10.41, 4.54, 7.91], [-8.52, 2.26, 10.17], [-10.41, 0.55, 10.38], [-8.52, 4.04, 13.21], [-10.41, 2.34, 13.48], [-8.52, 0.05, 15.71], [-10.41, 1.75, 15.98], [-8.52, 2.82, 18.66], [-10.41, 4.52, 18.93], [-8.52, 2.23, 21.16], [-10.41, 0.53, 21.43], [-8.52, 4.04, 24.12], [-10.41, 2.34, 24.38], [-8.52, 0.05, 26.61], [-10.41, 1.75, 26.88], [-8.49, 2.85, 29.46], [-10.42, 4.49, 29.87], [-8.53, 2.15, 32.14], [-10.47, 0.41, 32.28], [-4.74, 2.82, 7.69], [-6.63, 4.54, 7.91], [-4.73, 2.26, 10.17], [-6.63, 0.55, 10.38], [-4.73, 4.04, 13.21], [-6.62, 2.34, 13.48], [-4.73, 0.05, 15.71], [-6.62, 1.75, 15.98], [-4.73, 2.82, 18.66], [-6.62, 4.52, 18.93], [-4.73, 2.23, 21.16], [-6.62, 0.53, 21.43], [-4.73, 4.04, 24.12], [-6.62, 2.34, 24.38], [-4.73, 0.05, 26.61], [-6.62, 1.75, 26.88], [-4.72, 2.8, 29.65], [-6.6, 4.53, 29.81], [-4.74, 2.14, 32.26], [-6.65, 0.45, 32.26], [-0.95, 2.82, 7.69], [-2.84, 4.54, 7.91], [-0.95, 2.26, 10.17], [-2.84, 0.55, 10.38], [-0.95, 4.04, 13.21], [-2.84, 2.34, 13.48], [-0.95, 0.05, 15.71], [-2.84, 1.75, 15.98], [-0.95, 2.82, 18.66], [-2.84, 4.52, 18.93], [-0.95, 2.23, 21.16], [-2.84, 0.53, 21.43], [-0.95, 4.04, 24.12], [-2.84, 2.34, 24.38], [-0.95, 0.05, 26.61], [-2.84, 1.75, 26.88], [-0.99, 2.78, 29.61], [-2.84, 4.51, 29.98], [-0.91, 2.1, 32.27], [-2.84, 0.4, 32.45], [-16.09, 2.82, 7.69], [-17.98, 4.54, 7.91], [-16.09, 2.26, 10.17], [-17.98, 0.55, 10.38], [-16.09, 4.04, 13.21], [-17.98, 2.34, 13.48], [-16.09, 0.05, 15.71], [-17.98, 1.75, 15.98], [-16.09, 2.82, 18.66], [-17.98, 4.52, 18.93], [-16.09, 2.23, 21.16], [-17.98, 0.53, 21.43], [-16.09, 4.04, 24.12], [-17.98, 2.34, 24.38], [-16.09, 0.05, 26.61], [-17.98, 1.75, 26.88], [-16.06, 2.83, 29.42], [-18.01, 4.49, 29.78], [-16.07, 2.15, 31.99], [-17.88, 0.38, 32.17], [-13.93, 1.13, 59.48], [-11.19, 3.41, 59.51], [-11.81, 1.13, 59.49], [-11.6, 1.13, 57.14], [-14.15, 3.41, 57.28], [-7.24, 1.13, 57.2], [-9.4, 3.41, 56.96], [-14.15, 1.13, 54.77], [-11.79, 3.41, 54.67], [-11.81, 1.13, 54.64], [-9.42, 1.13, 54.6], [-7.04, 3.41, 54.71], [-7.03, 1.13, 54.71], [-11.78, 1.13, 52.23], [-14.15, 3.41, 52.23], [-7.05, 1.13, 52.23], [-9.42, 3.41, 52.23], [-14.15, 1.13, 49.77], [-11.78, 3.41, 49.77], [-11.78, 1.13, 49.77], [-9.42, 1.13, 49.77], [-7.05, 3.41, 49.77], [-7.05, 1.13, 49.77], [-11.78, 1.13, 47.3], [-14.15, 3.41, 47.3], [-7.05, 1.13, 47.3], [-9.42, 3.41, 47.3], [-14.15, 1.13, 44.84], [-11.78, 3.41, 44.84], [-11.78, 1.13, 44.84], [-9.42, 1.13, 44.84], [-7.05, 3.41, 44.84], [-7.05, 1.13, 44.84], [-11.78, 1.13, 42.38], [-14.15, 3.41, 42.38], [-7.05, 1.13, 42.38], [-9.42, 3.41, 42.38], [-14.15, 1.13, 39.96], [-11.77, 3.41, 39.86], [-11.77, 1.13, 39.91], [-9.42, 1.12, 39.82], [-7.07, 3.41, 39.9], [-7.07, 1.12, 39.98], [-11.93, 1.13, 37.31], [-14.13, 3.42, 37.58], [-6.86, 1.1, 37.37], [-9.44, 3.4, 37.36], [-9.07, 1.11, 34.98], [-6.21, 3.33, 34.84], [-6.94, 1.11, 35.14], [-4.46, 1.13, 59.48], [-1.72, 3.41, 59.51], [-2.34, 1.13, 59.49], [-2.14, 1.13, 57.14], [-4.69, 3.41, 57.28], [-16.7, 1.13, 57.2], [-18.86, 3.41, 56.96], [-4.69, 1.13, 54.77], [-2.33, 3.41, 54.67], [-2.34, 1.13, 54.64], [-18.88, 1.13, 54.6], [-16.5, 3.41, 54.71], [-16.49, 1.13, 54.71], [-2.32, 1.13, 52.23], [-4.68, 3.41, 52.23], [-16.51, 1.13, 52.23], [-18.88, 3.41, 52.23], [-4.68, 1.13, 49.77], [-2.32, 3.41, 49.77], [-2.32, 1.13, 49.77], [-18.88, 1.13, 49.77], [-16.51, 3.41, 49.77], [-16.51, 1.13, 49.77], [-2.32, 1.13, 47.3], [-4.68, 3.41, 47.3], [-16.51, 1.13, 47.3], [-18.88, 3.41, 47.3], [-4.68, 1.13, 44.84], [-2.32, 3.41, 44.84], [-2.32, 1.13, 44.84], [-18.88, 1.13, 44.84], [-16.51, 3.41, 44.84], [-16.51, 1.13, 44.84], [-2.32, 1.13, 42.38], [-4.68, 3.41, 42.38], [-16.51, 1.13, 42.38], [-18.88, 3.41, 42.38], [-4.69, 1.12, 39.99], [-2.3, 3.41, 39.9], [-2.31, 1.13, 39.93], [-18.88, 1.13, 39.83], [-16.53, 3.42, 39.9], [-16.53, 1.13, 39.98], [-2.47, 1.12, 37.39], [-4.65, 3.4, 37.64], [-16.35, 1.15, 37.35], [-18.93, 3.43, 37.38], [-18.67, 1.17, 35.04], [-15.84, 3.45, 34.82], [-16.54, 1.17, 35.13]], "relaxed_positions_A": [[-12.31, 2.82, 7.69], [-14.2, 4.54, 7.91], [-12.3, 2.26, 10.17], [-14.2, 0.55, 10.38], [-12.3, 4.04, 13.21], [-14.2, 2.34, 13.48], [-12.3, 0.05, 15.71], [-14.2, 1.75, 15.98], [-12.3, 2.82, 18.66], [-14.2, 4.52, 18.93], [-12.3, 2.23, 21.16], [-14.2, 0.53, 21.43], [-12.3, 4.04, 24.12], [-14.2, 2.34, 24.38], [-12.3, 0.05, 26.61], [-14.2, 1.75, 26.88], [-12.29, 2.77, 29.6], [-14.16, 4.51, 29.86], [-12.31, 2.19, 32.18], [-14.18, 0.46, 32.32], [-8.52, 2.82, 7.69], [-10.41, 4.54, 7.91], [-8.52, 2.26, 10.17], [-10.41, 0.55, 10.38], [-8.52, 4.04, 13.21], [-10.41, 2.34, 13.48], [-8.52, 0.05, 15.71], [-10.41, 1.75, 15.98], [-8.52, 2.82, 18.66], [-10.41, 4.52, 18.93], [-8.52, 2.23, 21.16], [-10.41, 0.53, 21.43], [-8.52, 4.04, 24.12], [-10.41, 2.34, 24.38], [-8.52, 0.05, 26.61], [-10.41, 1.75, 26.88], [-8.48, 2.85, 29.56], [-10.41, 4.51, 29.86], [-8.55, 2.18, 32.17], [-10.52, 0.4, 32.3], [-4.74, 2.82, 7.69], [-6.63, 4.54, 7.91], [-4.73, 2.26, 10.17], [-6.63, 0.55, 10.38], [-4.73, 4.04, 13.21], [-6.62, 2.34, 13.48], [-4.73, 0.05, 15.71], [-6.62, 1.75, 15.98], [-4.73, 2.82, 18.66], [-6.62, 4.52, 18.93], [-4.73, 2.23, 21.16], [-6.62, 0.53, 21.43], [-4.73, 4.04, 24.12], [-6.62, 2.34, 24.38], [-4.73, 0.05, 26.61], [-6.62, 1.75, 26.88], [-4.72, 2.83, 29.7], [-6.6, 4.57, 29.83], [-4.74, 2.18, 32.28], [-6.66, 0.49, 32.31], [-0.95, 2.82, 7.69], [-2.84, 4.54, 7.91], [-0.95, 2.26, 10.17], [-2.84, 0.55, 10.38], [-0.95, 4.04, 13.21], [-2.84, 2.34, 13.48], [-0.95, 0.05, 15.71], [-2.84, 1.75, 15.98], [-0.95, 2.82, 18.66], [-2.84, 4.52, 18.93], [-0.95, 2.23, 21.16], [-2.84, 0.53, 21.43], [-0.95, 4.04, 24.12], [-2.84, 2.34, 24.38], [-0.95, 0.05, 26.61], [-2.84, 1.75, 26.88], [-1.0, 2.8, 29.61], [-2.83, 4.53, 30.0], [-0.9, 2.11, 32.28], [-2.82, 0.42, 32.52], [-16.09, 2.82, 7.69], [-17.98, 4.54, 7.91], [-16.09, 2.26, 10.17], [-17.98, 0.55, 10.38], [-16.09, 4.04, 13.21], [-17.98, 2.34, 13.48], [-16.09, 0.05, 15.71], [-17.98, 1.75, 15.98], [-16.09, 2.82, 18.66], [-17.98, 4.52, 18.93], [-16.09, 2.23, 21.16], [-17.98, 0.53, 21.43], [-16.09, 4.04, 24.12], [-17.98, 2.34, 24.38], [-16.09, 0.05, 26.61], [-17.98, 1.75, 26.88], [-16.06, 2.83, 29.47], [-18.01, 4.51, 29.78], [-16.07, 2.17, 31.99], [-17.88, 0.37, 32.2], [-13.92, 1.13, 59.4], [-11.18, 3.41, 59.43], [-11.8, 1.12, 59.42], [-11.6, 1.12, 57.06], [-14.15, 3.41, 57.2], [-7.23, 1.12, 57.12], [-9.39, 3.41, 56.88], [-14.15, 1.13, 54.69], [-11.79, 3.41, 54.6], [-11.8, 1.12, 54.56], [-9.41, 1.13, 54.52], [-7.04, 3.41, 54.63], [-7.03, 1.12, 54.63], [-11.78, 1.13, 52.15], [-14.14, 3.41, 52.15], [-7.05, 1.13, 52.15], [-9.41, 3.41, 52.15], [-14.14, 1.13, 49.69], [-11.78, 3.41, 49.69], [-11.78, 1.13, 49.69], [-9.41, 1.13, 49.69], [-7.05, 3.41, 49.69], [-7.05, 1.13, 49.69], [-11.78, 1.13, 47.22], [-14.14, 3.41, 47.22], [-7.05, 1.13, 47.22], [-9.41, 3.41, 47.22], [-14.14, 1.13, 44.76], [-11.78, 3.41, 44.76], [-11.78, 1.13, 44.76], [-9.41, 1.13, 44.76], [-7.05, 3.41, 44.76], [-7.05, 1.13, 44.76], [-11.78, 1.13, 42.3], [-14.14, 3.41, 42.3], [-7.05, 1.13, 42.3], [-9.41, 3.41, 42.3], [-14.14, 1.13, 39.91], [-11.77, 3.41, 39.82], [-11.77, 1.13, 39.84], [-9.41, 1.12, 39.76], [-7.06, 3.4, 39.85], [-7.06, 1.12, 39.9], [-11.92, 1.13, 37.28], [-14.13, 3.42, 37.55], [-6.84, 1.09, 37.34], [-9.42, 3.4, 37.31], [-9.08, 1.11, 35.01], [-6.23, 3.32, 34.85], [-6.94, 1.08, 35.09], [-4.46, 1.13, 59.4], [-1.72, 3.41, 59.43], [-2.34, 1.12, 59.42], [-2.13, 1.12, 57.06], [-4.68, 3.41, 57.2], [-16.7, 1.12, 57.12], [-18.86, 3.41, 56.88], [-4.68, 1.13, 54.69], [-2.33, 3.41, 54.6], [-2.34, 1.12, 54.56], [-18.88, 1.13, 54.52], [-16.5, 3.41, 54.63], [-16.49, 1.12, 54.63], [-2.31, 1.13, 52.15], [-4.68, 3.41, 52.15], [-16.51, 1.13, 52.15], [-18.87, 3.41, 52.15], [-4.68, 1.13, 49.69], [-2.31, 3.41, 49.69], [-2.31, 1.13, 49.69], [-18.87, 1.13, 49.69], [-16.51, 3.41, 49.69], [-16.51, 1.13, 49.69], [-2.31, 1.13, 47.22], [-4.68, 3.41, 47.22], [-16.51, 1.13, 47.22], [-18.87, 3.41, 47.22], [-4.68, 1.13, 44.76], [-2.31, 3.41, 44.76], [-2.31, 1.13, 44.76], [-18.87, 1.13, 44.76], [-16.51, 3.41, 44.76], [-16.51, 1.13, 44.76], [-2.31, 1.13, 42.3], [-4.68, 3.41, 42.3], [-16.51, 1.13, 42.3], [-18.87, 3.41, 42.3], [-4.68, 1.12, 39.94], [-2.3, 3.41, 39.86], [-2.3, 1.12, 39.87], [-18.88, 1.13, 39.78], [-16.52, 3.42, 39.85], [-16.52, 1.13, 39.9], [-2.48, 1.12, 37.35], [-4.64, 3.39, 37.62], [-16.36, 1.15, 37.33], [-18.92, 3.44, 37.35], [-18.72, 1.19, 35.07], [-15.92, 3.46, 34.82], [-16.58, 1.18, 35.1]], "largest_force_eV_per_A": 0.066}, "notes_on_the_results": {"warnings": ["Alone, the slab of Ca₃SnO has states deep in its gap, as a face that isn't fully reconstructed does. Its bare levels, the dipole and the work may therefore be far from a real surface's, and so may the line-up where the crystals hardly bond.", "r²SCAN all but closes Ca₃SnO's gap, so its edges are less sure.", "In r²SCAN's narrower gaps the two crystals' bands overlap, so charge that passes between them may make the offsets too small.", "The calculated cell of GeSe differs in shape from its measured one by over 5%, so the fit and the strains may not be the real crystal's."]}, "run_times": ["structure search with the learned potential PET-MAD and D3 (200 atoms): 711 s on 16 vCPUs (AMD EPYC).", "r²SCAN+rVV10 potentials and edges of a bulk crystal in our DFT code, 2 runs (5 to 8 atoms): 4 to 7 s each on 16 vCPUs (AMD EPYC).", "HSE06 band edges of a bulk crystal in our DFT code, 2 runs (5 to 8 atoms): 8 to 10 s each on 16 vCPUs (AMD EPYC).", "r²SCAN+rVV10 relaxation of a slab in our DFT code (200 atoms): 1,482 s on 60 vCPUs (Intel Xeon).", "r²SCAN+rVV10 single point of a slab in our DFT code (200 atoms): 624 s on 60 vCPUs (AMD EPYC).", "r²SCAN+rVV10 relaxation of a slab in our DFT code (100 atoms): 420 s on 16 vCPUs (Intel Xeon).", "r²SCAN+rVV10 single point of a slab in our DFT code (100 atoms): 148 s on 16 vCPUs (AMD EPYC).", "r²SCAN+rVV10 relaxation of a slab in our DFT code (100 atoms): 956 s on 16 vCPUs (Intel Xeon).", "r²SCAN+rVV10 single point of a slab in our DFT code (100 atoms): 380 s on 16 vCPUs (AMD EPYC)."]}